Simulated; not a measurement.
{"molecule": "HfCpH2", "what": "The cross section and rate for the ionisation of (cyclopentadienyl)dihydridohafnium by electrons, with its polarisability, in the gas", "formula": "C5H7Hf", "ligands": {"Cp": "cyclopentadienyl"}, "about": "Each species is calculated as one molecule in vacuum, in its lowest form found. Molecules are chosen to fill series, and some have never been made.", "series": ["The ions of MCpH2, in the gas", "The ions of HfH2X, in the gas", "The ions of HfCpX2, in the gas", "The ions of HfCpₙH2, in the gas", "The ions of HfCp₃₋ₙHₙ, in the gas", "The ions of HfCpHₙ, in the gas"], "method": {"structure": "The lowest form found of the neutral, a doublet, from starts that the learned potential OrbMol-v2 proposed. It was relaxed in ωB97X-D3(BJ), in PySCF.", "cross_section": "The binary-encounter-Bethe (BEB) model of Kim and Rudd (Phys. Rev. A 50, 3954), a formula with no fitted constant, on the binding and kinetic energies of Hartree–Fock orbitals from PySCF 2.15.1. Those are in def2-TZVP. The level with the largest share (100%) of the orbital that ωB97X-D3(BJ)'s ion lacks is moved to ωB97M-V's vertical ionisation energy, as is any that lies above that, and the others keep Hartree–Fock's energies, which are often too deep. The rates depend strongly on those levels, so they're rougher than the peak. It's the total over all the ions that a collision gives, but leaves out excitation followed by autoionisation. Orbitals of like energies are listed together. Atoms beyond Ne have that basis uncontracted, and SBKJC core potentials, after Huo and Kim (Chem. Phys. Lett. 319, 576). Ionisation from those cores is left out.", "on_G₀W₀'s_levels": "The same sum, on ωB97X-D3(BJ)'s orbitals in that basis, with their binding energies from PySCF's G₀W₀ (density-fitted, by analytic continuation), and with no level moved. Each estimates a band of the photoelectron spectrum, without spin–orbit coupling, though beyond about 20 eV a real band often breaks up into satellites. Levels that DFT puts deeper than 40 eV only keep DFT's energies, and are marked so. A level's make-up is Löwdin's, in the free atoms' orbitals. Each spin has levels of its own, which only roughly stand for the ion's multiplets.", "dipole_and_polarisability": "ωB97M-V without its VV10 term, in PySCF, with all electrons in x2c-TZVPPall and diffuse functions. The polarisability is the electronic part alone, from the dipole in small static fields."}, "checks_against_measurements": ["On 1 measured peak cross section of a transition metal's compound, BEB on Hartree–Fock's levels is off by 0.30 Å² (2.0%), but that is too few to judge. BEB on G₀W₀'s levels is off by 9.7%.", "The rates, and the cross sections away from the peak, aren't checked.", "On 23 measured first photoelectron bands of transition metals' compounds (mostly closed shells), G₀W₀ is off by a mean of 0.25 eV (2.6%) and at most 0.7 eV, which passes the limit of 5% that was set beforehand. Their deeper levels aren't checked.", "On 16 measured polarisabilities (of hydrides, halides, three metallocenes and OsO4), ωB97M-V is off by a mean of 0.31 Å³ (3.6%), which passes the limit of 6% that was set beforehand, as do its trends. It had no case like this one, so this counts as unchecked."], "vertical_ionisation_energy_eV": {"ωB97M-V": 6.61, "PBE0-D3(BJ)": 6.67, "r²SCAN-D4": 6.8, "B2GP-PLYP-D3(BJ)": 6.61, "CCSD(T)": 6.64}, "Hartree–Fock_orbitals_[binding_eV,kinetic_eV,electrons]": [[7.3, 27.8, 1, "moved to the ionisation energy"], [9.6, 25.7, 2], [9.9, 29.0, 2], [10.5, 19.9, 2], [11.1, 16.3, 2], [14.9, 36.6, 4], [15.4, 26.2, 2], [15.7, 33.2, 4], [19.8, 26.0, 2], [20.7, 35.7, 4], [26.8, 41.3, 4], [32.5, 38.8, 2], [43.6, 43.8, 2], [44.6, 42.9, 4], [80.9, 33.1, 2], [306.3, 435.9, 10]], "BEB_cross_section_Å²": {"8 eV": 0.275, "10 eV": 0.723, "12 eV": 2.01, "15 eV": 4.06, "20 eV": 7.56, "30 eV": 12.3, "50 eV": 15.7, "70 eV": 16.3, "100 eV": 15.6, "200 eV": 12.1, "500 eV": 7.02, "1000 eV": 4.24}, "its_peak": {"eV": 68, "Å²": 16.3}, "BEB_rate_coefficient_for_Maxwellian_electrons_m³_per_s": {"kT = 2 eV": {"value": 1.2e-15, "with_the_methods'_highest_and_lowest_ionisation_energies": [1.1e-15, 1.2e-15]}, "kT = 3 eV": {"value": 6.3e-15, "with_the_methods'_highest_and_lowest_ionisation_energies": [6.1e-15, 6.3e-15]}, "kT = 5 eV": {"value": 3.1e-14, "with_the_methods'_highest_and_lowest_ionisation_energies": [3e-14, 3.1e-14]}, "kT = 10 eV": {"value": 1.3e-13, "with_the_methods'_highest_and_lowest_ionisation_energies": [1.3e-13, 1.3e-13]}}, "on_G₀W₀'s_levels": {"G₀W₀_levels_[binding_eV,kinetic_eV,electrons,make-up]": [[6.5, 28.2, 1, "73% Hf 5d"], [9.4, 22.1, 1, "47% C 2p, 46% H 1s"], [9.5, 21.6, 1, "49% H 1s, 43% C 2p"], [9.7, 30.7, 2, "86% C 2p"], [10.0, 25.5, 2, "38% C 2p, 30% Hf 5d"], [10.5, 17.6, 2, "54% H 1s"], [13.7, 37.2, 4, "78% C 2p"], [14.1, 25.7, 2, "84% C 2p"], [14.3, 34.7, 4, "70% C 2p, 26% H 1s"], [18.0, 26.3, 2, "56% C 2p, 29% H 1s"], [18.5, 36.6, 4, "48% C 2p, 25% C 2s"], [23.1, 42.1, 4, "54% C 2s, 29% C 2p"], [27.5, 39.3, 2, "62% C 2s, 24% C 2p"], [40.4, 43.4, 4, "98% Hf 5p", "DFT's"], [40.9, 43.0, 2, "98% Hf 5p", "DFT's"], [72.9, 33.6, 2, "97% Hf 5s", "DFT's"], [280.3, 435.4, 10, "99% C 1s", "DFT's"]], "BEB_cross_section_Å²": {"8 eV": 0.303, "10 eV": 0.83, "12 eV": 2.36, "15 eV": 4.76, "20 eV": 8.75, "30 eV": 14.0, "50 eV": 17.6, "70 eV": 18.1, "100 eV": 17.2, "200 eV": 13.3, "500 eV": 7.67, "1000 eV": 4.62}, "its_peak": {"eV": 66, "Å²": 18.1}, "BEB_rate_coefficient_for_Maxwellian_electrons_m³_per_s": {"kT = 2 eV": 1.3e-15, "kT = 3 eV": 7.3e-15, "kT = 5 eV": 3.6e-14, "kT = 10 eV": 1.5e-13}, "agreement": "Its first level, at 6.50 eV, is 1% below ωB97M-V's vertical ionisation energy without its spin–orbit shift. Its peak is 11% above that on Hartree–Fock's levels, and its rate at kT = 3 eV is 16% above theirs."}, "in_ωB97M-V": {"dipole_moment_D": 2.4, "mean_polarisability_Å³": 15.3}, "atoms_in_ωB97X-D3(BJ)_Å": "Hf 0.000 0.000 0.000; C -0.997 -2.236 0.660; C 0.161 -2.075 1.448; C -0.009 -0.926 2.268; C -1.302 -0.390 1.991; C -1.906 -1.190 0.976; H -1.149 -3.005 -0.098; H 1.054 -2.699 1.401; H 0.695 -0.560 3.016; H -1.747 0.487 2.465; H -2.906 -1.060 0.562; H -0.135 1.893 -0.187; H 1.009 -0.939 -1.286", "run_times": ["ωB97X-D3(BJ) relaxations of a neutral species, with its vibrations, and its single points in four functionals and with spin–orbit coupling, and its ions at that structure, its Hartree–Fock orbitals and its dipole in small fields, in PySCF (13 atoms): 659 s on 8 vCPUs (AMD EPYC).", "ωB97X-D3(BJ) single points of a neutral and its cation, with the neutral's Hartree–Fock orbitals and G0W0 levels, in PySCF (13 atoms): 121 s on 8 vCPUs (AMD EPYC)."]}